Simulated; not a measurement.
{"formula": "CaAl2Se2S2", "space_group": "Cccm", "property": "quasiparticle band gap", "method": {"name": "G₀W₀ from r²SCAN, without phonons or spin–orbit coupling, but for the values that name the coupling", "program": "dft", "known_error": "In our tests on 44 semiconductors without heavy atoms, none an oxide, G₀W₀ from r²SCAN missed the measured band gap by 0.15 eV on average, and was more often too wide."}, "notes": ["The quasiparticles' weights and the gaps between the same states are interpolated between the mesh's points, where other states can leak into them, and so are only rough.", "For the gap with spin–orbit coupling, each band edge is moved as the coupling moves it in r²SCAN.", "Excitons absorb light below this gap: by some tens of meV in a covalent semiconductor, by up to several tenths of an eV in an oxide, and by 1 to 4 eV where molecular ions or separate groups, such as NO₂⁻ or VO₄³⁻, hold them.", "The DFT code gives the quasiparticle levels, and our own scripts extrapolate them in plane waves and k-points and interpolate them onto a denser mesh of k-points.", "Coordinates of k are in the reciprocal axes of the conventional cell."], "caution": "Some of these results are doubtful; see the notes after them.", "values": {"band_gap_eV": 5.01, "gap_type": "indirect", "valence_top_at": "near k = (0, 0.55, 0)", "conduction_bottom_at": "Γ", "least_direct_gap_eV": 5.14, "least_direct_gap_at": "Γ", "numerical_error_eV": 0.06, "quasiparticle_weight_at_valence_top": 0.79, "quasiparticle_weight_at_conduction_bottom": 0.82, "gap_between_the_same_states_in_r²SCAN_eV": 3.96, "gap_between_the_same_states_with_bare_exchange_eV": 10.3, "band_gap_with_spin_orbit_eV": 4.99, "valence_top_with_spin_orbit_at": "near k = (0, 0.5, 0)", "least_direct_gap_with_spin_orbit_eV": 5.1}, "structure": {"cell": {"a": 6.097, "b": 10.327, "c": 10.559}, "sites": [["Ca", "4a", 0, 0, 0.25], ["Al", "8l", 0.0075, 0.2639, 0], ["Se", "8k", 0.25, 0.25, 0.3289], ["S", "8l", 0.227, 0.0849, 0]], "relaxed_in": "r²SCAN", "starting_structure": "a calculated one, made by putting other elements into a structure from the Materials Project or the Crystallography Open Database and relaxing it with the learned potential PET-OMat"}, "ground_state": {"method": "r²SCAN", "program": "dft", "energy_above_hull_meV_per_atom": 15, "band_gap_eV": 3.77, "magnetic_order": "none"}, "notes_on_the_results": {"notes": ["In r²SCAN, G₀W₀'s two edge states come out about 0.2 eV farther apart than r²SCAN's own band edges, either because they are other states or because their levels are interpolated.", "On 24 k-points, with the screening and the empty bands cut off at 100 eV, G₀W₀'s gap is an unconverged 4.86 eV. Extrapolating the mesh, from 12 and 24 points, changes that by 0.00 eV. Extrapolating the basis, by runs with harder PAW files and cutoffs of up to 260 eV on a coarser mesh, and by a remainder that is fitted to higher cutoffs in small cells, changes it by +0.15 eV. An edge lies between the mesh's points, where the correction is interpolated. The numerical error is about ±0.06 eV, mostly from the basis.", "Spin–orbit coupling changes r²SCAN's gap by under 0.02 eV."]}, "run_times": {"this_property": ["G₀W₀@r²SCAN quasiparticle energies with their ground state, 3 runs (14 atoms): from 27 s (4 k-points, 815 bands, 100 eV screening cutoff) to 83 s (12 k-points, 815 bands, 100 eV screening cutoff) on 4 vCPUs (Intel Xeon), summing to 3.0 min.", "G₀W₀@r²SCAN quasiparticle energies with their ground state, 2 runs (14 atoms): 33 s (4 k-points, 1,676 bands, 165 eV screening cutoff) and 59 s (24 k-points, 815 bands, 100 eV screening cutoff) on 16 vCPUs (Intel Xeon).", "G₀W₀@r²SCAN quasiparticle energies with their ground state (14 atoms, 4 k-points, 3,240 bands, 260 eV screening cutoff): 79 s on 60 vCPUs (Intel Xeon).", "r²SCAN single point with band energies, 2 runs (14 atoms, 32 k-points): 14 s (bands at 6 k-points) and 14 s (bands at 3 k-points) on 4 vCPUs (Intel Xeon).", "r²SCAN+SOC single point with band energies (14 atoms, 32 k-points, with a search for the band edges over many further k-points): 30 s on 16 vCPUs (Intel Xeon).", "Together these used 2.1 vCPU-hours."]}}